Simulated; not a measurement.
{"formula": "Sr2RhNbO6", "space_group": "Fm-3m", "property": "orbital make-up of the electronic states", "method": {"name": "r²SCAN, with Löwdin's projections of the states", "program": "our DFT code", "known_error": "In our tests on 61 crystals, our DFT code and VASP agreed within 0.05 eV on a centre and 1 point on a share nine times in ten, but another choice of orbitals often changes a share by 10 to 60% of itself, and typically moves a centre by 0.1 eV, or by 0.3 for an early metal's d and 0.7 for a metal's p."}, "notes": ["Our DFT code projects the states on free atoms' orbitals, made orthogonal by Löwdin's method, and our own script averages over energy, so counts and shares are approximate.", "A shell's centre is the mean energy of the middle 80% of its filled states, over all its element's atoms, and its marks are the means around their 10% and 90% points. Its count includes its share of the bonds, so a formally empty shell has one too.", "What a shell has below the lowest energy that is counted, as in the 2s bands of N, O and F, is left out, so its count can be short.", "Energies are from the valence-band top, and states are counted down to −12 eV. A shell may have gaps between its marks, so its centre is a mean and needn't be a level. Weight in a distant band can pull a mark far out, and the centre too.", "The shares of the highest filled and the lowest empty state are means over any states that are degenerate with them. Those within 0.3 eV can differ, since a flatter band nearby can outweigh that state.", "The rest of the states lies in shells that aren't named, such as most elements' outer s, or in no orbital, as between the atoms. Most metals' empty p shells aren't projected on, so their neighbours' counts and shares take in part of that weight.", "The empty d shell of Sr is projected on for the shares, and not for the counts.", "The d shell of Sr is wide enough to take in part of the neighbours' states, so its weight in the filled states can be too high.", "The remaining notes are on the crystal's structure and ground state.", "In our tests on compounds of Rh, Ir, Pd, Pt or Au with oxygen or a halogen, the gap in r²SCAN was typically 30 to 50% narrower than HSE06's, which may itself be too wide."], "values": {"filled_shells": {"Rh 4d": {"electrons_per_atom": 7.2, "centre_eV": -2.83, "lower_mark_eV": -6.4, "upper_mark_eV": -0.3}, "Nb 4d": {"electrons_per_atom": 2.7, "centre_eV": -5.29, "lower_mark_eV": -6.8, "upper_mark_eV": -2.5}, "O 2p": {"electrons_per_atom": 5.0, "centre_eV": -3.94, "lower_mark_eV": -6.3, "upper_mark_eV": -1.7}}, "shares_within_0.3_eV_of_the_valence_band_top_percent": {"Rh 4d": 57, "O 2p": 40, "Sr 4d": 2, "the rest": 1}, "shares_within_0.3_eV_of_the_conduction_band_bottom_percent": {"Rh 4d": 58, "Nb 4d": 16, "O 2p": 12, "Sr 4d": 1, "the rest": 14}, "shares_of_the_highest_filled_state_percent": {"Rh 4d": 56, "O 2p": 42, "Sr 4d": 1, "the rest": 1}, "shares_of_the_lowest_empty_state_percent": {"Rh 4d": 59, "Nb 4d": 18, "O 2p": 8, "Sr 4d": 1, "the rest": 14}}, "structure": {"cell": {"a": 7.949}, "sites": [["Sr", "8c", 0.25, 0.25, 0.25], ["Rh", "4a", 0, 0, 0], ["Nb", "4b", 0.5, 0.5, 0.5], ["O", "24e", 0.2525, 0, 0]], "relaxed_in": "r²SCAN", "starting_structure": "a calculated one from the Alexandria database"}, "ground_state": {"method": "r²SCAN", "program": "our DFT code", "energy_above_hull_meV_per_atom": 8, "magnetic_order": "none"}, "notes_on_the_results": {"notes": ["The remaining notes are on the crystal's structure and ground state.", "The crystal lies 8 meV per atom above another structure of this formula, one from our own calculations in space group P2_1/c."]}, "run_times": {"this_property": ["Our DFT code, r²SCAN single point with density of states, 2 runs (10 atoms, 6×6×6 k-mesh, 12×12×12 k-mesh for the density of states): 5 to 8 s each on 16 vCPUs (AMD EPYC).", "Of these, the runs added for the analysis of the shells used 2.1 vCPU-minutes.", "Of these, the runs added for the analysis of the band edges used 80 vCPU-seconds."]}}